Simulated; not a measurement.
{"series": "F at the N vacancy of amorphous Si₃N₄ in a stack of Si₃N₄ on the polar faces of Al₀.₂₅Ga₀.₇₅N, by its depth at interface 1, the metal face, (0001), of Al₀.₂₅Ga₀.₇₅N under Si₃N₄", "what_changes": "its depth, and with it the local bonds and strain, which differ from site to site", "about": "These values are gathered from the members' own records, and the series may have further members that aren't given here. A pair of members is compared in the methods that have both. The methods disagree on it if two put it in opposite orders, each by more than any stated margin, and it's otherwise too close to tell if one is within that margin. Signs are counted likewise. A percentage is null where the mean size is within the margin. Agreement between methods doesn't show that they're right.", "quantities": [{"quantity": "the binding energy against the free atoms or radicals, in eV, with the Fermi level at mid-gap in Al₀.₂₅Ga₀.₇₅N", "methods_and_checks": ["Plane-wave PAW DFT, with waves that fade out about a cutoff of 510 eV and end at 561, the one k-point (¼, ¼, ¼) and 0.01 eV of Gaussian smearing. The meta-GGA r²SCAN and the screened hybrid HSE06 each relaxed all the atoms, at a fixed lattice. The learned potential PET-MAD proposed the forms. Each defect is in its lowest held charge, and a group such as OH is whole unless a note says otherwise. A layer's band edges are calculated apart, in the same functional on a k-mesh, and lined up by the potential at its inner atoms. They are the bulk material's, and lack a thin layer's confinement, though a monolayer's are those of the lone sheet. A crystal's have r²SCAN's shift from spin–orbit coupling, which nothing else has, and a glass's lie in the tails of its bands. Against 10 measured activation energies of H₂'s reaction with dangling bonds and of the H's loss, with zero-point terms, HSE06 was 0.35 eV off on average (16% of their size). That missed our marks, but beat predicting no change between like cases. The others' mean misses were: HISS 0.36 eV (17%), r²SCAN 0.39 eV (18%). At the Si and Ge of a channel, its barriers counted from H₂ in the gas were on average 0.33 eV too low (21%), and its energies to free an H atom 0.48 eV too high (18%). Some of the measured barriers count from H₂ dissolved in the oxide, which could move that first error by 0.1 eV (6%) either way. Those are all in Si, SiGe, SiC or SiO₂, and no other material's, passivant's or step's energy was checked. r²SCAN's anharmonic X–H stretches were on average 2.6% from 12 measured ones, some of them on free surfaces. That failed our check, as it did no better between like cases than predicting no change. Against 10 measured levels of dangling bonds at Si and SiC under SiO₂, HSE06 was 0.58 eV off on average (28% of the gap). That failed our check, as it did no better between like cases than predicting no change. On Si its +1/0 levels were on average 0.31 eV too low (28%), and its 0/−1 levels 0.13 eV too high (12%). On SiC those of a C adatom over a second-layer C, which may not be the measured centre, were 2.01 eV too high (62%). On the hollow site, which was tried afterwards, its +1/0 level was 0.43 eV too low (13%), and its 0/−1 level 0.92 eV too high (28%). Against 46 measured levels of main-group defects in bulk crystals, placed in the middle of such stacks' channels, HSE06 gave a value for 43, and was 0.13 eV off on average (7% of the gap). That missed our marks, but beat predicting no change between like cases. Against 24 measured levels of transition metals placed likewise, HSE06 was 0.18 eV off on average (13% of the gap). That passed our check. Against 9 measured levels in insulators, which are less surely assigned, HSE06 gave a value for 7, and was 0.54 eV off on average (8% of the insulator's calculated gap), mostly too low. That missed our marks, but beat predicting no change between like cases. Against 36 measured valence offsets at insulators, HSE06 was 0.73 eV off on average (36% of their size), mostly too low. That missed our marks, but beat predicting no change between like cases. HSE06's isotropic hyperfine couplings were a median of 22% from 9 measured ones. That missed our marks, but beat predicting no change between like cases. For Si₃N₄ on the polar faces of Al₀.₂₅Ga₀.₇₅N, the HSE06 barrier for holes from Al₀.₂₅Ga₀.₇₅N into amorphous Si₃N₄, at its (0001) face, is 0.83 eV (19% of the latter layer's calculated gap) under one laboratory's measurement. For Si₃N₄ on the polar faces of Al₀.₂₅Ga₀.₇₅N, the HSE06 barrier for electrons from Al₀.₂₅Ga₀.₇₅N into amorphous Si₃N₄, at its (0001) face, is 0.70 eV (94%) over one laboratory's measurement. At the nitride's K centre (a dangling bond on Si with three N behind it), HSE06 had the neutral's spin on that Si, as measured, at 6 of 6 sites, and the measured negative U at 2 of 6 sites (with no value at 1). The mean of its two levels was 1.22 eV too low (27% of the gap). This is no independent check. "], "members": [{"member": "at a depth of 1.2 Å (N253, which was bonded to two Si and one Ga)", "note": "At mid-gap HSE06 has the charge +1 when bare, and +2 with the passivant.", "HSE06": 5.4, "HISS": 5.62, "r²SCAN": 5.41}, {"member": "at a depth of 1.5 Å (N240, which was bonded to two Si and one Ga)", "note": "At mid-gap HSE06 has the charge +1 when bare, and +2 with the passivant. Bare: In HSE06's charge +1, 0 and −1 one of the stack's own H atoms has left its bond (N155–H156), which makes another defect. Its energy and levels include that reaction. With the passivant: In HSE06's charge +2, +1 and 0 one of the stack's own H atoms has left its bond (N155–H156 and N153–H154), which makes another defect. Its energy and levels include that reaction.", "HSE06": 4.92, "HISS": 5.1, "r²SCAN": 5.34}, {"member": "at a depth of 3.4 Å (N262, which was bonded to three Si)", "note": "At mid-gap HSE06 has the charge +1 when bare, and +2 with the passivant. Bare: In HSE06 these atoms have left their sites in the clean stack, by up to 1.5 Å: in charge 0 and −1, Si225. The energies and levels of such a charge include that rearrangement. Bare: In charge −1 the atoms ended in different forms in HSE06 and r²SCAN, so part of their difference is one of structure. ", "HSE06": 5.16, "r²SCAN": 5.23}, {"member": "at a depth of 5.0 Å (N267, which was bonded to three Si)", "note": "At mid-gap HSE06 has the charge +1 when bare, and +2 with the passivant. Bare: In HSE06 these atoms have left their sites in the clean stack, by up to 2.3 Å: in charge +3, +2, +1 and −1, Si213; in charge 0, Si205 and Si213. The energies and levels of such a charge include that rearrangement. Bare: In HSE06's charge +3 the defect's rebonding has left Si227 short of a bond, about 4 Å away and 4.2 Å into the amorphous Si₃N₄ from interface 2, the N face, (000-1), of Al₀.₂₅Ga₀.₇₅N under Si₃N₄. A carrier on such an atom counts as staying at the defect, but the place given and the model of the images don't follow it there. With the passivant: In HSE06 these atoms have left their sites in the clean stack, by up to 1.6 Å: in charge 0, F293. The energies and levels of such a charge include that rearrangement.", "HSE06": 3.9, "HISS": 3.74, "r²SCAN": 3.94}]}, {"quantity": "the energy that passivation takes up, in eV, with atoms exchanged with their elements and the Fermi level at mid-gap in Al₀.₂₅Ga₀.₇₅N", "methods_and_checks": ["Plane-wave PAW DFT, with waves that fade out about a cutoff of 510 eV and end at 561, the one k-point (¼, ¼, ¼) and 0.01 eV of Gaussian smearing. The meta-GGA r²SCAN and the screened hybrid HSE06 each relaxed all the atoms, at a fixed lattice. The learned potential PET-MAD proposed the forms. Each defect is in its lowest held charge, and a group such as OH is whole unless a note says otherwise. A layer's band edges are calculated apart, in the same functional on a k-mesh, and lined up by the potential at its inner atoms. They are the bulk material's, and lack a thin layer's confinement, though a monolayer's are those of the lone sheet. A crystal's have r²SCAN's shift from spin–orbit coupling, which nothing else has, and a glass's lie in the tails of its bands. Against 10 measured activation energies of H₂'s reaction with dangling bonds and of the H's loss, with zero-point terms, HSE06 was 0.35 eV off on average (16% of their size). That missed our marks, but beat predicting no change between like cases. The others' mean misses were: HISS 0.36 eV (17%), r²SCAN 0.39 eV (18%). At the Si and Ge of a channel, its barriers counted from H₂ in the gas were on average 0.33 eV too low (21%), and its energies to free an H atom 0.48 eV too high (18%). Some of the measured barriers count from H₂ dissolved in the oxide, which could move that first error by 0.1 eV (6%) either way. Those are all in Si, SiGe, SiC or SiO₂, and no other material's, passivant's or step's energy was checked. r²SCAN's anharmonic X–H stretches were on average 2.6% from 12 measured ones, some of them on free surfaces. That failed our check, as it did no better between like cases than predicting no change. Against 10 measured levels of dangling bonds at Si and SiC under SiO₂, HSE06 was 0.58 eV off on average (28% of the gap). That failed our check, as it did no better between like cases than predicting no change. On Si its +1/0 levels were on average 0.31 eV too low (28%), and its 0/−1 levels 0.13 eV too high (12%). On SiC those of a C adatom over a second-layer C, which may not be the measured centre, were 2.01 eV too high (62%). On the hollow site, which was tried afterwards, its +1/0 level was 0.43 eV too low (13%), and its 0/−1 level 0.92 eV too high (28%). Against 46 measured levels of main-group defects in bulk crystals, placed in the middle of such stacks' channels, HSE06 gave a value for 43, and was 0.13 eV off on average (7% of the gap). That missed our marks, but beat predicting no change between like cases. Against 24 measured levels of transition metals placed likewise, HSE06 was 0.18 eV off on average (13% of the gap). That passed our check. Against 9 measured levels in insulators, which are less surely assigned, HSE06 gave a value for 7, and was 0.54 eV off on average (8% of the insulator's calculated gap), mostly too low. That missed our marks, but beat predicting no change between like cases. Against 36 measured valence offsets at insulators, HSE06 was 0.73 eV off on average (36% of their size), mostly too low. That missed our marks, but beat predicting no change between like cases. HSE06's isotropic hyperfine couplings were a median of 22% from 9 measured ones. That missed our marks, but beat predicting no change between like cases. For Si₃N₄ on the polar faces of Al₀.₂₅Ga₀.₇₅N, the HSE06 barrier for holes from Al₀.₂₅Ga₀.₇₅N into amorphous Si₃N₄, at its (0001) face, is 0.83 eV (19% of the latter layer's calculated gap) under one laboratory's measurement. For Si₃N₄ on the polar faces of Al₀.₂₅Ga₀.₇₅N, the HSE06 barrier for electrons from Al₀.₂₅Ga₀.₇₅N into amorphous Si₃N₄, at its (0001) face, is 0.70 eV (94%) over one laboratory's measurement. At the nitride's K centre (a dangling bond on Si with three N behind it), HSE06 had the neutral's spin on that Si, as measured, at 6 of 6 sites, and the measured negative U at 2 of 6 sites (with no value at 1). The mean of its two levels was 1.22 eV too low (27% of the gap). This is no independent check. "], "members": [{"member": "at a depth of 1.2 Å (N253, which was bonded to two Si and one Ga)", "note": "At mid-gap HSE06 has the charge +1 when bare, and +2 with the passivant.", "HSE06": -4.63, "HISS": -4.97, "r²SCAN": -4.56}, {"member": "at a depth of 1.5 Å (N240, which was bonded to two Si and one Ga)", "note": "At mid-gap HSE06 has the charge +1 when bare, and +2 with the passivant. Bare: In HSE06's charge +1, 0 and −1 one of the stack's own H atoms has left its bond (N155–H156), which makes another defect. Its energy and levels include that reaction. With the passivant: In HSE06's charge +2, +1 and 0 one of the stack's own H atoms has left its bond (N155–H156 and N153–H154), which makes another defect. Its energy and levels include that reaction.", "HSE06": -4.15, "HISS": -4.45, "r²SCAN": -4.49}, {"member": "at a depth of 3.4 Å (N262, which was bonded to three Si)", "note": "At mid-gap HSE06 has the charge +1 when bare, and +2 with the passivant. Bare: In HSE06 these atoms have left their sites in the clean stack, by up to 1.5 Å: in charge 0 and −1, Si225. The energies and levels of such a charge include that rearrangement. Bare: In charge −1 the atoms ended in different forms in HSE06 and r²SCAN, so part of their difference is one of structure. ", "r²SCAN": -4.38}, {"member": "at a depth of 5.0 Å (N267, which was bonded to three Si)", "note": "At mid-gap HSE06 has the charge +1 when bare, and +2 with the passivant. Bare: In HSE06 these atoms have left their sites in the clean stack, by up to 2.3 Å: in charge +3, +2, +1 and −1, Si213; in charge 0, Si205 and Si213. The energies and levels of such a charge include that rearrangement. Bare: In HSE06's charge +3 the defect's rebonding has left Si227 short of a bond, about 4 Å away and 4.2 Å into the amorphous Si₃N₄ from interface 2, the N face, (000-1), of Al₀.₂₅Ga₀.₇₅N under Si₃N₄. A carrier on such an atom counts as staying at the defect, but the place given and the model of the images don't follow it there. With the passivant: In HSE06 these atoms have left their sites in the clean stack, by up to 1.6 Å: in charge 0, F293. The energies and levels of such a charge include that rearrangement.", "HSE06": -3.13, "HISS": -3.1, "r²SCAN": -3.09}]}, {"quantity": "the level +2/+1 with the passivant, in eV over the valence edge of Al₀.₂₅Ga₀.₇₅N"}, {"quantity": "the level +2/0 with the passivant, in eV over the valence edge of Al₀.₂₅Ga₀.₇₅N"}, {"quantity": "the level +1/0 with the passivant, in eV over the valence edge of Al₀.₂₅Ga₀.₇₅N"}]}